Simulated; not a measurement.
{"formula": "Ca3Ag8Zn3", "space_group": "Immm", "property": "optical response and colour of a metal", "method": {"name": "r²SCAN", "program": "dft", "known_error": "In our tests on 21 metals, its reflectance near 633 nm missed the measured one by 4 percentage points in the median, but by 19 to 28 in copper, TiN and AuAl₂, and in an earlier test by 38 in VN."}, "notes": ["The spectrum is that of independent particles, without local fields or spin–orbit coupling. The free electrons' damping isn't calculated, but taken as 0.1 eV. The transitions between bands are smeared by 0.1 eV, and their lifetimes, which would smooth peaks and dips, are left out.", "A reflectance is a flat surface's at normal incidence, and the colour is that of its mirror reflection in daylight. They and ε are means over polarisations. The film is free-standing and has that mean ε, and the sunlight is AM1.5G. The sphere is far smaller than the wavelength, and a value for a range is a mean over photon energy.", "r²SCAN puts the filled d bands of Ag too high, so any transitions from them begin too low, in a true metal by some tenths of an eV.", "The lowest plasmon is taken as the first energy at which ε₁ rises through zero with an ε₂ under 2, or under 5 if that zero is sharp. The strongest peak of energy loss can lie far higher. Over 8 eV ε₁ often grazes zero, so the plasmon can be many eV wide, and another zero could have counted. Its energy hasn't been tested against measurement."], "structure": {"cell": {"a": 4.55, "b": 9.626, "c": 13.15}, "sites": [["Ca", "2a", 0, 0, 0], ["Ca", "4i", 0, 0, 0.3047], ["Ag", "8l", 0, 0.287, 0.1173], ["Ag", "8l", 0, 0.356, 0.3261], ["Zn", "2d", 0.5, 0, 0.5], ["Zn", "4h", 0, 0.2115, 0.5]], "relaxed_in": "r²SCAN", "starting_structure": "a calculated one from the Alexandria database"}, "values": {"unscreened_plasma_energy_of_free_electrons_eV": 4.98, "least_unscreened_plasma_energy_over_polarisations_eV": 4.62, "polarisation_of_plasmon_and_onset": "along a", "lowest_plasmon_eV": 8.33, "interband_onset_eV": null, "reflectance_percent": {"450 nm": 75, "550 nm": 79, "633 nm": 81, "650 nm": 82}, "permittivity_at_633_nm": {"ε1": -17, "ε2": 9.1}, "interband_ε2": {"0.5 eV": 112, "0.75 eV": 78, "1 eV": 45, "1.25 eV": 27, "1.5 eV": 18, "2 eV": 8.4, "3 eV": 3.1, "5 eV": 3.8}, "plasmonic_quality_−ε1/ε2_at_633_nm": 1.9, "colour_CIELAB": {"L*": 91, "a*": 0, "b*": 3, "C*": 3}, "sunlight_absorbed_by_an_opaque_piece_percent": 19, "daylight_through_a_10_nm_film_percent": 38, "width_of_hyperbolic_range_eV": 0.0, "absorption_of_a_small_sphere_in_water_um2_per_um3": {"400 to 700 nm": 23, "700 to 1350 nm": 2.5}, "mean_interband_ε2_from_800_to_2500_nm": 51}, "ground_state": {"method": "r²SCAN", "program": "dft", "energy_above_hull_meV_per_atom": 40, "magnetic_order": "none"}, "notes_on_the_results": {"notes": ["The free electrons' plasma energy is 4.98 eV (5.6 along a, 4.7 along b and 4.6 along c). The plasmon is given for light polarised along a, where the crystal conducts best. That polarisation's ε₁ first rises through zero at 4.02 eV, but with an ε₂ of 2.5 that is too damped to count as a plasmon. With such a loss a zero counts only if its width is under a fifth of its energy, and this one's width is 1.17 eV. The lowest zero that is sharp, or has little loss, is the plasmon at 8.33 eV.", "Up to 8 eV, the mean ε₂ of the transitions between bands has a local peak of 3.9 at 5.1 eV. For light polarised along a, the ε₂ of the transitions between bands is already over 1 at 0.3 eV, the lowest energy that is looked at, so no onset is given. A clear window, in which it stays under 1 just above the plasmon, is looked for only where the plasmon lies under 5 eV.", "At 633 nm, depending on the polarisation, it reflects 81% along a, 78% along b and 85% along c, a contrast of 7 points.", "Between 0.5 and 5 eV, a small sphere of it in water absorbs with its most prominent peak at 3.51 eV, where its cross-section for each volume is 196 μm² per μm³ and ε is −3.5 + 1.6i for the polarisation that absorbs most. The sphere's plasmon needs ε₁ near −3.5 and a small ε₂.", "From 4.03 eV to 5.16 eV, ε₁ is negative for one polarisation and positive for another. But to count as hyperbolic it has to be larger in size than ε₂ in both, and no such range is 0.05 eV wide. Within that stretch it comes nearest at 4.22 eV, where ε is 0.44 + 3.4i along a, −0.24 + 2.5i along b and −0.34 + 2.6i along c."]}, "run_times": {"this_property": ["r²SCAN single point with independent-particle optics (14 atoms, 288 k-points, 144-point k-mesh for the optics, 209 bands, k·p interpolation between the k-points): 61 s on 16 vCPUs (Intel Xeon)."]}}